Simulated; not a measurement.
{"fragment": "SiH2I2", "formula": "SiH2I2", "covered_by": "F*, 16 in the cell, or 10.1 a nm²", "face": "MnP-type RhSi(011)", "about": "Part of a network of reactions for the thermal atomic layer deposition of RhSi on itself. The slab was cut from the crystal at rev-vdW-DF2's lattice (a = 5.570, b = 3.107, c = 6.393 Å), and is 7.0 Å thick, with its lowest 50% of atoms held and Si outermost. In rev-vdW-DF2 it had the lowest surface energy of 38 endings of 9 low-index faces that aren't polar, each in its smallest cell, at chemical potentials midway between those of the film's equilibria with its two neighbouring solids. In rev-vdW-DF2's tests of this slab with Cl, CO and an adatom, a finer k-mesh than the energies' moved an energy of adsorption by up to 0.02 eV (1.2%), and more held layers by 0.05 eV (3.8%), where the percentages are of those energies' mean size. The film is taken to be this form of the crystal, though it may grow in another, or be amorphous.", "method": "Plane-wave PAW DFT in our DFT code. rev-vdW-DF2 made the structures and vibrations, from starts that learned potentials proposed, and r²SCAN+rVV10, optB88-vdW and RPBE are single points on those structures. optB88-vdW is close kin to rev-vdW-DF2, so their agreement shows little. RPBE has no dispersion, so it binds large fragments too weakly, to the slab and to each other. A star marks what is adsorbed. Energies are electronic, with no zero-point energy unless they say so. PET-MAD ran with D3 dispersion. The slab is Rh48Si48, with its lowest 48 atoms held, in a cell of 1.58 nm² by 25 Å, with a dipole correction. Its k-mesh is 2×2 shifted for structures and 2×2 shifted for energies, which are extrapolated from a Gaussian smearing of 0.2 eV. Each energy had a search for lower electronic states. rev-vdW-DF2's also tested for a magnet, and the other methods have spin only where it found one. In a bond or a structure the slab's atoms are marked (s) and the layer's (l), and z is from the slab's highest atom under the layer alone. Atoms count as bonded within 1.22 times the sum of their covalent radii plus 0.1 Å, and hollows of different stacking aren't told apart. Wavenumbers are with the slab held still, so by the reduced mass the stretch of a bond to one of its atoms is too low, by up to about half where that atom is much the lighter. The layer is held still too, so the stretch of a heavy atom's bond to one of its light atoms can be several times too low. The layer's copies are spectators, and whatever the equation names is added to them. Every structure has that same count, which stay whole on the slab but are arranged anew, and its energy is taken against the layer alone, as its own search arranged it, which needn't be the lowest way. What is added can squeeze the spectators into the rest of a small cell, which can cost more than on a wide face at this coverage. Only a metal atom that is added, bare or in a complex, may bond to spectators, and not if one of its ligands is their like. Any other bond to one counts as another species, and so as another step. Whether such a layer would form, or last at a process's temperature, isn't tested here.", "the_layer_alone_in_rev-vdW-DF2": {"copies_by_their_bonds": {"F to 1 Si": 13, "F to 1 Rh and 1 Si": 3}, "it_rebuilds_the_face": "It moves atoms of the slab by up to about 1.8 Å."}, "known_errors": ["Against 9 binding energies of H, O and small molecules on Ru, Rh and Ir, derived from measurements, the mean absolute error was 0.33 eV (29% of the mean size) in rev-vdW-DF2, 0.49 (43%) in r²SCAN+rVV10, 0.33 (29%) in optB88-vdW and 0.29 (25%) in RPBE. In rev-vdW-DF2, all of them were too strong. RPBE's error is mostly that of NH₃ and two alkanes, which it binds too weakly or not at all. In rev-vdW-DF2, 7 differences between them of over 0.2 eV (0.61 on average) were 25% off, and 100% had the right sign. So rev-vdW-DF2 missed our pass mark (0.2 eV and 25%, with differences under 50% off and 85% right in sign). Trends between faces are barely tested. No measured case had a halogen, a precursor or a large ligand, or was on Mo or a compound.", "That check is of clean faces. Among spectators only two values were checked, water's binding among O on Ru and CO's barrier to burning among O on Rh (with 0.44 of a layer, against the measured 0.5), and the mean absolute error was 0.18 eV (20% of the mean size) in rev-vdW-DF2, 0.33 (37%) in r²SCAN+rVV10, 0.18 (21%) in optB88-vdW and 0.27 (30%) in RPBE. These are too few for a pass.", "A lower arrangement may exist. A fragment that is no step's reactant has seldom had such a start.", "Of 161 random states and tops on covered faces, a search twice as long from another seed found one lower by over 0.1 eV for 29 (18%), by 1.12 eV at most, and only a higher one for 25. It found one for 1 of the 2 that had none.", "In 14 random cases with no spin in the narrower cells, VASP's r²SCAN+rVV10 gave the saddles' heights over their two ends within 0.008 eV of this program's on average (1.0% of their mean size), and 0.04 eV at worst."], "search": "The learned potential PET-MAD relaxed 112 starts, and then 128 changes to the lowest. The starts brought the free molecule down onto the layer or into a hole in it, or took its poses from the clean face, so a lower form may lie behind a barrier. Some were set aside, as one of the slab's atoms left its site (8 starts); a spectator rose out of contact with the slab (6 starts); it bonded to a spectator (1 start). Another learned potential relaxed the lowest again. DFT relaxed 3 of the proposed structures.", "reaction": "SiH2I2(g) → SiH2I2*", "its_energy_eV": {"covered": {"rev-vdW-DF2": -1.37, "r²SCAN+rVV10": -1.47, "optB88-vdW": -1.45, "RPBE": -0.19, "range": "1.28 eV, 114% of their mean size (0.10 eV without RPBE)", "signs": "agree"}}, "in_rev-vdW-DF2": {"bonded": "I to 2 Rh", "bonds_to_the_slab_Å": {"I5–Rh(s)": [2.75, 2.82]}, "own_bonds_Å": {"I1–Si2": 2.42, "Si2–H3": 1.48, "Si2–H4": 1.48, "Si2–I5": 2.59}, "bader_charge_e": 0.47, "bader_charges_e": {"I1": -0.45, "Si2": 2.23, "H3": -0.58, "H4": -0.59, "I5": -0.14}, "work_function_eV": {"the_layer_alone": 6.8, "with_it": 5.93}, "wavenumbers_cm-1": "18 20 50 63 69 108 111 268 373 468 610 716 879 2203 2262", "to_the_nearest_spectators_Å": ["H3–F(l) 2.33", "H4–F(l) 2.74", "Si2–F(l) 3.14"], "structure_Å": "I1 0.00 0.00 3.82; Si2 -1.03 1.31 2.07; H3 -0.07 2.14 1.32; H4 -2.25 2.01 2.54; I5 -1.98 -0.42 0.40; Rh(s) -0.77 -0.29 -2.07; Rh(s) -3.35 0.78 -1.75; F(l) 1.39 3.43 0.03; F(l) -4.20 2.95 0.86; F(l) -2.01 3.36 -0.10"}, "notes": ["So that value says nothing of the layer's effect, and isn't given."], "notes_on_the_results": {"doubts": ["SiH2I2*, with the layer, moves an atom of the slab by about 2.33 Å, so it doesn't simply lie on the face as that was cut."]}, "run_times": ["a search for a fragment's layers with the learned potential PET-MAD (128 atoms): 7,575 s on 16 vCPUs (AMD EPYC).", "anneals by molecular dynamics, and relaxations with a learned potential, and not DFT (112 atoms): 118 s on one shared H100.", "relaxations with a learned potential, and not DFT, 2 runs (112 to 117 atoms): 1 to 3 s each on one shared H100.", "rev-vdW-DF2 relaxation of a slab in our DFT code, 8 runs (112 to 117 atoms): 102 to 1,032 s each on 16 vCPUs (AMD EPYC, Intel Xeon).", "rev-vdW-DF2 single point on a slab in our DFT code, with a search for lower electronic states, 6 runs (112 to 117 atoms): 35 to 726 s each on 16 vCPUs (AMD EPYC, Intel Xeon).", "a search for a fragment's poses with the learned potential PET-MAD (101 atoms): 701 s on 16 vCPUs (AMD EPYC).", "a search for a fragment's poses among spectators with the learned potential PET-MAD (117 atoms): 1,120 s on 16 vCPUs (AMD EPYC).", "r²SCAN+rVV10 single point on a slab in our DFT code, with a search for lower electronic states, 3 runs (112 to 117 atoms): 165 to 303 s each on 16 vCPUs (AMD EPYC, Intel Xeon).", "optB88-vdW single point on a slab in our DFT code, with a search for lower electronic states, 3 runs (112 to 117 atoms): 71 to 143 s each on 16 vCPUs (Intel Xeon).", "RPBE single point on a slab in our DFT code, with a search for lower electronic states, 3 runs (112 to 117 atoms): 32 to 101 s each on 16 vCPUs (AMD EPYC, Intel Xeon).", "rev-vdW-DF2 force constants of an adsorbate by finite differences in our DFT code (117 atoms): 621 s on 16 vCPUs (AMD EPYC)."]}